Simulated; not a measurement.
{"material": "amorphous SiO₂/largely crystalline HfO₂ with an oxide layer of 50% In and 50% Ti", "family": "dipole layers between amorphous silica and largely crystalline hafnia", "design": {"dopant": "In", "codopant": "Ti", "share": 50}, "added_cations_1e14_per_cm2": {"In": 3.63, "Ti": 3.63}, "method": "Learned potentials made this structure. NEP89 quenched the two films, and PET-MAD relaxed them, and then, with every mass set to 25 u, melted the middle of the stack at 5000 K, held it at 3200 K for 4.5 ps, cooled it to 1400 K in 9 ps and then to 100 K, and relaxed it. r²SCAN at 500 eV (PAW, Γ point, dipole correction) then relaxed it for up to 12 steps, towards 0.12 eV/Å. Atoms tagged 0 stayed where the potentials put them, and those tagged 2 moved as one body. The undoped stacks' and crystalline oxides' values were calculated beforehand in the DFT code, with the same PAW files. A threshold shift is the vacuum step of a blank, which is the same stack with a layer of HfO₂, less this stack's.", "check_against_measurements": "This method missed its check: for six elements, differences between mean shifts were 0.32 V off, where 0.25 was allowed and predicting no change gives 0.44. That supports a large change's direction, and not its size. The other quantities are unchecked. No measured shift was compared for In. Measured with Ti alone, in other stacks: about +0.25 V for 1 nm of its oxide (Maeng et al., Applied Physics Letters 96, 082905, 2010).", "limits": "There is no silicon channel, gate metal or fixed charge, and the layer was put at the interface by hand. The potentials have no explicit long-range electrostatics. PET-MAD's energies favour large dipoles more than r²SCAN's do, so it probably exaggerates differences between layers. The slab's free faces can set its gap. The melt's height is fixed by an assumed volume for each oxide, which the added thickness mostly repeats.", "note": "This is one small glass. Its step scatters from glass to glass by 0.6 to 1.2 V, depending on the layer, so only the mean of many is a prediction. A state's shares are as the DFT code divides it among the atoms, and another division would give other shares.", "zero_of_the_shifts": "The blank only adds HfO₂ to HfO₂, which should shift nothing, yet its vacuum step lies 0.26 ± 0.05 V from that of the stack with no layer, for an unknown cause. So the zero of these shifts is unsure by about that much, and those from the blank were mostly more negative than the measured ones. This layer's mean shift is negative from the blank and positive from the stack with no layer, so the calculation doesn't show which way it moves a threshold.", "threshold_shift_of_all_cells_V": {"mean": -0.048, "standard_error": 0.059, "cells": 126, "mean_from_the_stack_with_no_layer": 0.223}, "r2SCAN": {"vacuum_step_hafnia_less_silica_eV": -0.837, "slab_gap_eV": 2.682, "highest_filled_state_shares": {"O": 0.95, "Si": 0.0, "Hf": 0.05, "Ti": 0.0, "In": 0.0}, "lowest_empty_state_shares": {"O": 0.2, "Si": 0.0, "Hf": 0.01, "Ti": 0.79, "In": 0.01}, "threshold_shift_V": -0.453, "largest_force_left_eV_per_angstrom": 0.362, "dopants": {"In": {"effective_coordination_number": 4.43, "oxygen_bond_angstrom": 2.11, "share_of_its_oxygens_on_Si": 0.62, "share_of_its_oxygens_on_Hf": 0.15}, "Ti": {"effective_coordination_number": 4.25, "oxygen_bond_angstrom": 1.867, "share_of_its_oxygens_on_Si": 0.2, "share_of_its_oxygens_on_Hf": 0.53}}, "Si_O_Si_bridges": 41, "oxygens_on_one_Si": 14, "O_O_bonds": 0}, "structure_from_the_learned_potentials": {"cell_angstrom": [10.5, 10.5, 29.0], "elements": "O O O Si O Si Si Si Si O O O Si O O Si O O Si O Si O O Si O Si O Si O Si O O O O O Si O O Si O Si O O O O O O Si O O O O O O O Si O Si Si Si Si O Si O O O O O Si O O O O Hf O Hf Hf O O O O O O O O O Hf Hf O O O Hf O Hf O O O O Hf O Hf O O O Hf O Hf Hf O O O O Hf Hf Hf O Hf Hf O Hf O O O Hf Hf Hf O O O Hf O Hf O O O O O O O O Hf O O O O O Ti O O In O O O O In Ti O O Ti O O O In O In Ti", "tags": "1010011110010111110000110000100011111101010100100001000111101011010101002212212212222111212111222221221121112122122111121111221212211121211112221111111111111111111111", "positions_angstrom": [[1.289, 2.454, 12.373], [8.64, 5.703, 7.604], [2.418, 9.863, 9.216], [5.654, 4.928, 6.794], [6.681, 10.021, 8.904], [6.065, 0.986, 9.226], [0.695, 2.585, 10.896], [0.973, 7.799, 11.878], [1.733, 4.882, 9.296], [6.353, 4.644, 8.241], [8.553, 8.902, 7.486], [5.36, 8.851, 15.754], [1.719, 0.686, 8.585], [7.318, 1.896, 9.753], [7.978, 6.268, 11.989], [8.454, 1.191, 10.661], [5.117, 0.714, 10.523], [7.743, 0.934, 12.122], [2.967, 1.622, 6.016], [2.766, 3.223, 5.705], [8.082, 9.222, 8.983], [2.188, 3.916, 8.074], [8.031, 7.966, 10.024], [2.116, 2.252, 13.754], [8.873, 7.211, 5.457], [7.969, 4.474, 8.451], [9.904, 9.843, 5.445], [2.728, 4.519, 6.659], [1.812, 9.035, 12.493], [0.227, 0.651, 5.986], [0.451, 7.987, 6.826], [4.494, 1.259, 5.523], [9.009, 2.588, 14.854], [8.976, 10.331, 9.884], [8.107, 4.561, 10.06], [2.668, 8.3, 9.469], [1.404, 1.615, 9.842], [3.906, 5.812, 12.328], [8.563, 2.838, 6.063], [1.472, 10.205, 18.017], [8.208, 5.837, 6.033], [6.677, 4.032, 12.422], [2.876, 1.287, 7.61], [2.651, 0.703, 13.748], [8.455, 3.114, 7.677], [5.592, 3.574, 5.929], [6.673, 1.536, 16.662], [9.53, 8.482, 6.272], [0.432, 0.506, 7.602], [6.58, 5.996, 5.986], [1.726, 0.815, 5.324], [1.36, 7.811, 10.322], [4.114, 5.325, 6.92], [0.811, 6.047, 8.613], [7.326, 1.817, 5.648], [8.33, 7.798, 11.618], [6.073, 0.674, 14.199], [1.796, 9.819, 13.911], [4.208, 6.21, 10.795], [1.43, 6.865, 7.361], [5.622, 2.807, 16.547], [1.761, 5.754, 6.21], [7.116, 5.11, 11.234], [0.853, 4.109, 10.39], [8.563, 4.352, 5.377], [3.142, 5.38, 9.908], [5.712, 1.647, 7.761], [3.978, 7.777, 10.32], [5.797, 2.002, 6.19], [7.626, 8.792, 12.698], [2.737, 7.598, 7.991], [9.898, 2.016, 5.682], [8.198, 3.131, 21.863], [9.672, 10.13, 23.247], [8.994, 2.958, 17.844], [9.674, 3.13, 23.247], [1.834, 8.38, 22.144], [9.802, 7.579, 15.026], [0.468, 4.878, 23.615], [2.948, 6.63, 21.86], [6.804, 1.364, 19.89], [5.669, 6.632, 21.666], [8.527, 1.381, 23.676], [3.275, 4.88, 23.674], [8.196, 6.633, 21.864], [4.116, 2.42, 16.947], [5.323, 3.373, 19.652], [2.802, 8.455, 18.299], [0.467, 8.381, 23.618], [6.748, 8.475, 20.055], [5.668, 10.13, 21.666], [2.728, 1.37, 18.188], [1.413, 4.883, 20.013], [0.277, 6.59, 19.536], [0.421, 3.129, 21.659], [5.716, 1.38, 23.623], [2.95, 3.13, 21.859], [8.527, 8.382, 23.676], [4.422, 3.129, 23.25], [9.544, 8.352, 19.899], [7.085, 1.382, 22.151], [3.274, 1.381, 23.673], [1.579, 8.324, 19.964], [6.232, 3.76, 17.747], [7.086, 4.881, 22.15], [4.002, 6.988, 17.88], [10.307, 3.313, 16.09], [8.029, 8.371, 18.545], [0.418, 10.129, 21.66], [6.892, 4.731, 20.003], [0.419, 6.631, 21.661], [8.528, 4.883, 23.675], [5.314, 10.189, 19.511], [7.083, 8.382, 22.153], [1.837, 4.879, 22.144], [1.619, 1.431, 19.982], [0.199, 3.164, 19.534], [8.002, 5.003, 18.186], [9.127, 5.025, 16.389], [4.418, 10.13, 23.25], [9.505, 4.888, 19.51], [0.194, 10.045, 14.21], [1.138, 2.775, 17.769], [5.182, 6.688, 19.45], [1.836, 1.381, 22.144], [9.672, 6.631, 23.247], [1.234, 2.401, 15.056], [5.716, 4.88, 23.62], [6.786, 6.677, 18.152], [4.419, 6.629, 23.25], [5.671, 3.13, 21.666], [8.083, 1.209, 18.361], [9.57, 1.385, 19.789], [3.941, 10.16, 17.953], [3.274, 8.38, 23.672], [1.173, 7.044, 17.656], [0.467, 1.381, 23.615], [4.264, 1.577, 19.565], [4.725, 8.716, 13.071], [9.19, 10.061, 18.062], [0.168, 10.129, 19.554], [2.946, 10.131, 21.86], [8.196, 10.131, 21.863], [5.715, 8.38, 23.625], [4.048, 6.2, 14.809], [5.938, 3.441, 15.066], [6.442, 10.271, 15.813], [2.526, 8.827, 14.988], [4.243, 4.922, 19.715], [2.236, 5.443, 13.934], [6.69, 9.929, 17.93], [9.635, 2.224, 10.955], [8.085, 9.67, 15.37], [3.191, 3.507, 13.748], [5.874, 10.229, 12.253], [10.389, 6.461, 16.354], [1.11, 6.403, 12.61], [4.205, 8.498, 19.871], [9.205, 9.0, 14.119], [5.775, 5.788, 10.612], [9.867, 8.193, 12.076], [0.91, 5.121, 15.51], [5.025, 4.653, 13.668], [9.251, 6.818, 17.936], [7.4, 2.327, 13.743], [4.199, 8.074, 14.61]]}, "structure_after_r2SCAN": {"cell_angstrom": [10.5, 10.5, 29.0], "elements": "O O O Si O Si Si Si Si O O O Si O O Si O O Si O Si O O Si O Si O Si O Si O O O O O Si O O Si O Si O O O O O O Si O O O O O O O Si O Si Si Si Si O Si O O O O O Si O O O O Hf O Hf Hf O O O O O O O O O Hf Hf O O O Hf O Hf O O O O Hf O Hf O O O Hf O Hf Hf O O O O Hf Hf Hf O Hf Hf O Hf O O O Hf Hf Hf O O O Hf O Hf O O O O O O O O Hf O O O O O Ti O O In O O O O In Ti O O Ti O O O In O In Ti", "tags": "1010011110010111110000110000100011111101010100100001000111101011010101002212212212222111212111222221221121112122122111121111221212211121211112221111111111111111111111", "positions_angstrom": [[1.11, 2.388, 12.351], [8.64, 5.703, 7.604], [2.439, 9.896, 9.191], [5.654, 4.928, 6.794], [6.681, 10.021, 8.904], [6.04, 0.972, 9.227], [0.685, 2.619, 10.837], [0.885, 7.989, 11.875], [1.784, 4.916, 9.284], [6.353, 4.644, 8.241], [8.553, 8.902, 7.486], [5.662, 9.025, 15.513], [1.719, 0.686, 8.585], [7.258, 1.874, 9.836], [7.988, 6.356, 11.98], [8.495, 1.192, 10.634], [5.036, 0.692, 10.476], [8.016, 0.891, 12.17], [2.967, 1.622, 6.016], [2.766, 3.223, 5.705], [8.082, 9.222, 8.983], [2.188, 3.916, 8.074], [8.029, 7.94, 9.963], [2.027, 2.433, 13.688], [8.873, 7.211, 5.457], [7.969, 4.474, 8.451], [9.904, 9.843, 5.445], [2.728, 4.519, 6.659], [1.776, 9.131, 12.596], [0.227, 0.651, 5.986], [0.451, 7.987, 6.826], [4.494, 1.259, 5.523], [8.908, 3.043, 14.462], [8.994, 10.34, 9.829], [8.153, 4.646, 10.034], [2.661, 8.348, 9.44], [1.448, 1.635, 9.832], [3.806, 6.051, 12.166], [8.563, 2.838, 6.063], [1.179, 10.874, 17.489], [8.208, 5.837, 6.033], [6.579, 4.112, 12.176], [2.876, 1.287, 7.61], [2.639, 0.908, 13.807], [8.455, 3.114, 7.677], [5.592, 3.574, 5.929], [6.412, 2.029, 16.311], [9.53, 8.482, 6.272], [0.432, 0.506, 7.602], [6.58, 5.996, 5.986], [1.726, 0.815, 5.324], [1.377, 7.918, 10.341], [4.114, 5.325, 6.92], [0.811, 6.047, 8.613], [7.326, 1.817, 5.648], [8.274, 7.894, 11.575], [5.774, 0.987, 13.862], [1.765, 10.032, 13.956], [4.239, 6.363, 10.656], [1.43, 6.865, 7.361], [5.422, 3.318, 16.174], [1.761, 5.754, 6.21], [7.137, 5.244, 11.144], [0.997, 4.156, 10.446], [8.563, 4.352, 5.377], [3.219, 5.488, 9.767], [5.712, 1.647, 7.761], [4.03, 7.932, 10.232], [5.797, 2.002, 6.19], [7.41, 8.907, 12.499], [2.737, 7.598, 7.991], [9.898, 2.016, 5.682], [7.856, 3.784, 21.377], [9.33, 10.783, 22.761], [8.752, 3.55, 17.437], [9.331, 3.783, 22.762], [1.492, 9.033, 21.658], [9.429, 8.137, 14.684], [0.126, 5.531, 23.129], [2.605, 7.283, 21.374], [6.467, 1.996, 19.434], [5.326, 7.285, 21.18], [8.184, 2.034, 23.19], [2.933, 5.533, 23.188], [7.854, 7.286, 21.378], [3.879, 3.086, 16.515], [4.978, 4.044, 19.172], [2.459, 9.144, 17.631], [0.125, 9.034, 23.132], [6.401, 9.056, 19.576], [5.325, 10.783, 21.18], [2.426, 2.042, 17.682], [1.102, 5.536, 19.542], [0.001, 7.226, 19.068], [0.079, 3.782, 21.174], [5.374, 2.033, 23.137], [2.608, 3.783, 21.373], [8.185, 9.035, 23.19], [4.079, 3.782, 22.764], [9.229, 8.972, 19.466], [6.743, 2.034, 21.665], [2.932, 2.034, 23.187], [1.269, 9.002, 19.418], [6.024, 4.309, 17.335], [6.744, 5.534, 21.664], [3.877, 7.832, 17.083], [10.1, 3.842, 15.728], [7.768, 8.965, 18.12], [0.076, 10.782, 21.175], [6.551, 5.384, 19.537], [0.077, 7.284, 21.175], [8.186, 5.536, 23.189], [4.968, 10.834, 19.027], [6.741, 9.034, 21.667], [1.495, 5.531, 21.658], [1.304, 2.026, 19.502], [-0.135, 3.8, 19.105], [7.729, 5.604, 17.744], [8.854, 5.572, 15.955], [4.076, 10.783, 22.765], [9.186, 5.524, 19.092], [0.165, 10.414, 14.067], [0.894, 3.48, 17.413], [4.905, 7.368, 18.915], [1.493, 2.034, 21.658], [9.33, 7.284, 22.761], [1.164, 2.748, 14.986], [5.374, 5.532, 23.134], [6.528, 7.275, 17.678], [4.077, 7.282, 22.764], [5.329, 3.782, 21.18], [7.811, 1.817, 17.973], [9.262, 1.998, 19.382], [3.681, 10.848, 17.392], [2.932, 9.033, 23.186], [0.918, 7.627, 17.194], [0.125, 2.034, 23.129], [3.934, 2.23, 19.089], [4.439, 8.806, 13.312], [8.913, 10.676, 17.631], [-0.098, 10.758, 19.081], [2.604, 10.783, 21.374], [7.854, 10.784, 21.377], [5.373, 9.033, 23.139], [3.948, 6.322, 14.707], [5.909, 3.818, 14.716], [6.251, 10.684, 15.512], [2.394, 9.141, 15.199], [3.937, 5.64, 19.07], [2.163, 5.642, 13.784], [6.427, 10.512, 17.558], [9.622, 2.329, 10.677], [7.973, 10.458, 14.987], [3.069, 3.704, 13.476], [5.566, 10.154, 12.206], [10.104, 6.987, 15.921], [0.896, 6.564, 12.558], [3.848, 9.114, 19.251], [9.035, 9.649, 13.786], [5.815, 5.984, 10.531], [9.78, 8.475, 11.952], [0.686, 5.58, 15.225], [4.918, 4.868, 13.363], [8.993, 7.416, 17.484], [7.289, 2.471, 13.471], [4.119, 8.164, 14.959]]}, "run_times": ["melt and quench of 2 cells with the learned potential PET-MAD, 64 runs (166 atoms): 2,006 to 6,057 s each on 4 vCPUs (AMD EPYC, Intel Xeon).", "r²SCAN relaxation, 127 runs (166 atoms): 87 to 971 s each on 16 vCPUs (AMD EPYC, Intel Xeon).", "HSE06 single point, 4 runs (166 atoms): 554 to 1,938 s each on 16 vCPUs (AMD EPYC, Intel Xeon)."]}